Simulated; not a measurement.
{"formula": "GaCr2V2Se8", "space_group": "Imm2", "property": "electric field gradients and quadrupole couplings", "method": {"name": "r²SCAN", "program": "dft", "known_error": "In our tests on 74 crystals, none a known magnet or with a U, 83 quadrupole couplings lay typically 10% from the measured ones, but small ones can be far off, and in four salts with nearly degenerate d orbitals Fe's Mössbauer splittings were mostly 1.6 to 3 times too large."}, "notes": ["The gradients are for atoms at rest. Vzz is the tensor's principal value of largest size. A coupling is the size of eQVzz/h, for the isotope's tabulated quadrupole moment Q (Stone, IAEA, INDC(NDS)-0833, 2021). A site's number counts its element's sites in the structure's order.", "The gradients are those of the magnetic state, whose order, uneven filling of the orbitals or slight distortion can give a site a gradient or an asymmetry that the structure's symmetry forbids. Where it makes a site's atoms differ, the largest is given. An NQR line leaves out the hyperfine field of that order, which would split it.", "The remaining notes are on the crystal's structure and ground state.", "r²SCAN can give a metal moments that are too large, or that the real one lacks, and can choose the wrong order."], "caution": "Some of these results are doubtful; see the notes after them.", "structure": {"cell": {"a": 7.312, "b": 7.364, "c": 10.353}, "sites": [["Ga", "2a", 0, 0, 0], ["Cr", "4d", 0, 0.2342, 0.3755], ["V", "4c", 0.2161, 0, 0.6052], ["Se", "4c", 0.2426, 0, 0.3696], ["Se", "4c", 0.2663, 0, 0.861], ["Se", "4d", 0, 0.2511, 0.6186], ["Se", "4d", 0, 0.275, 0.1296]], "relaxed_in": "r²SCAN", "starting_structure": "a calculated one from the Materials Project"}, "values": {"sites": {"Ga": {"Vzz_1e21_V_per_m2": 0.26, "asymmetry": 0.23, "Vzz_axis": "along c", "isotope": "69Ga", "quadrupole_coupling_size_MHz": 1.08, "highest_NQR_line_MHz": 0.544}, "Cr": {"Vzz_1e21_V_per_m2": 1.2, "asymmetry": 0.46, "isotope": "53Cr", "quadrupole_coupling_size_MHz": 4.36, "highest_NQR_line_MHz": 2.26}, "V": {"Vzz_1e21_V_per_m2": 1.16, "asymmetry": 0.27, "isotope": "51V", "quadrupole_coupling_size_MHz": 1.46, "highest_NQR_line_MHz": 0.311}, "Se1": {"Vzz_1e21_V_per_m2": -8.64, "asymmetry": 0.3}, "Se2": {"Vzz_1e21_V_per_m2": 16.2, "asymmetry": 0.12}, "Se3": {"Vzz_1e21_V_per_m2": 10.9, "asymmetry": 0.74}, "Se4": {"Vzz_1e21_V_per_m2": 16.0, "asymmetry": 0.3}}}, "ground_state": {"method": "r²SCAN", "program": "dft", "energy_above_hull_meV_per_atom": 9, "magnetic_order": "ferromagnetic"}, "notes_on_the_results": {"notes": ["By Löwdin's projections, Ga's p orbital along the axis of Vzz holds 0.56 electrons, and the two across it 0.57 each on average. These counts move charge from anions to cations, so they compare only between sites with like neighbours, and to about 0.03 electron. In our tests an imbalance of under 0.2 electron followed the gradient poorly.", "At Cr, V, Se1, Se2, Se3 and Se4, a coarser mesh of k-points may change the gradient by up to a quarter, or by 0.04 × 10²¹ V/m² where it is small.", "The remaining notes are on the crystal's structure and ground state.", "The ground state's bands, in r²SCAN, touch or overlap only slightly, and that functional can close a real gap."]}, "run_times": {"this_property": ["r²SCAN single point with electric field gradients, 2 runs (13 atoms, spin-polarised): 68 s (7×7×7 k-mesh) and 2.4 min (9×9×9 k-mesh) on 16 vCPUs (AMD EPYC).", "r²SCAN single point (13 atoms, 384 k-points, spin-polarised): 1.7 min on 16 vCPUs (AMD EPYC).", "Together these used 83 vCPU-minutes."]}}